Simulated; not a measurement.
{"formula": "LaY2Mg3", "space_group": "P4/mmm", "property": "optical response and colour of a metal", "method": {"name": "r²SCAN", "program": "dft", "known_error": "In our tests on 21 metals, its reflectance near 633 nm missed the measured one by 4 percentage points in the median, but by 19 to 28 in copper, TiN and AuAl₂, and in an earlier test by 38 in VN."}, "notes": ["The spectrum is that of independent particles, without local fields or spin–orbit coupling. The free electrons' damping isn't calculated, but taken as 0.1 eV. The transitions between bands are smeared by 0.1 eV, and their lifetimes, which would smooth peaks and dips, are left out.", "A reflectance is a flat surface's at normal incidence, and the colour is that of its mirror reflection in daylight. They and ε are means over polarisations. The film is free-standing and has that mean ε, and the sunlight is AM1.5G. The sphere is far smaller than the wavelength, and a value for a range is a mean over photon energy.", "These are the figures of the magnetic order that is given, and can change much with that order. The plasma energy and colour can be far off if the moments are false. r²SCAN misplaces the f levels of La, so the transitions from or to them are unreliable.", "The lowest plasmon is taken as the first energy at which ε₁ rises through zero with an ε₂ under 2, or under 5 if that zero is sharp. The strongest peak of energy loss can lie far higher. Over 8 eV ε₁ often grazes zero, so the plasmon can be many eV wide, and another zero could have counted. Its energy hasn't been tested against measurement."], "caution": "The crystal's structure or ground state is in some doubt; see the notes after the results.", "values": {"unscreened_plasma_energy_of_free_electrons_eV": 2.79, "polarisation_of_plasmon_and_onset": "none, as they are those of the mean ε", "lowest_plasmon_eV": 11.08, "interband_onset_eV": null, "reflectance_percent": {"450 nm": 56, "550 nm": 55, "633 nm": 57, "650 nm": 58}, "permittivity_at_633_nm": {"ε1": -4.4, "ε2": 17}, "interband_ε2": {"0.5 eV": 42, "0.75 eV": 29, "1 eV": 28, "1.25 eV": 29, "1.5 eV": 23, "2 eV": 17, "3 eV": 9.7, "5 eV": 5.9}, "plasmonic_quality_−ε1/ε2_at_633_nm": 0.25, "colour_CIELAB": {"L*": 79, "a*": 2, "b*": -1, "C*": 2}, "sunlight_absorbed_by_an_opaque_piece_percent": 41, "daylight_through_a_10_nm_film_percent": 28, "width_of_hyperbolic_range_eV": 0.0, "absorption_of_a_small_sphere_in_water_um2_per_um3": {"400 to 700 nm": 20, "700 to 1350 nm": 5.7}, "mean_interband_ε2_from_800_to_2500_nm": 29}, "structure": {"cell": {"a": 3.822, "c": 11.899}, "sites": [["La", "1a", 0, 0, 0], ["Y", "2g", 0, 0, 0.3395], ["Mg", "1d", 0.5, 0.5, 0.5], ["Mg", "2h", 0.5, 0.5, 0.1813]], "relaxed_in": "r²SCAN", "starting_structure": "a calculated one from the Alexandria database"}, "ground_state": {"method": "r²SCAN", "program": "dft", "energy_above_hull_meV_per_atom": 9, "magnetic_order": "ferrimagnetic", "kind_of_order_is_decided_in_this_method": false}, "notes_on_the_results": {"notes": ["The free electrons' plasma energy is 2.79 eV (2.7 across c and 2.9 along c). The mean ε₁ first rises through zero at 0.86 eV, but with an ε₂ of 29 that is too damped to count as a plasmon. The lowest zero that is sharp, or has little loss, is the plasmon at 11.08 eV. By axis, the lowest plasmons are: 4.66 eV (a zero at 0.78 eV is too damped) across c and none under 8 eV (a zero at 1.01 eV is too damped) along c.", "Up to 8 eV, the mean ε₂ of the transitions between bands has a local peak of 6.2 at 5.1 eV. It is already over 1 at 0.3 eV, the lowest energy that is looked at, so no onset is given. A clear window, in which it stays under 1 just above the plasmon, is looked for only where the plasmon lies under 5 eV.", "Between 0.5 and 5 eV, a small sphere of it in water absorbs with its most prominent peak at 4.10 eV, where its cross-section for each volume is 114 μm² per μm³ and ε is −2.1 + 2.8i for the polarisation that absorbs most. The sphere's plasmon needs ε₁ near −3.5 and a small ε₂.", "From 0.79 eV to 1.00 eV, ε₁ is negative for one polarisation and positive for another, and that is the widest of several such stretches. But to count as hyperbolic it has to be larger in size than ε₂ in both, and no such range is 0.05 eV wide. Within that stretch it comes nearest at 0.93 eV, where ε is 3.5 + 32i across c and −2.7 + 24i along c.", "The remaining notes are on the crystal's structure and ground state.", "The magnetic order is undecided, since the lowest states are too close to rank with confidence. DFT often gives a metal weak moments that the real one lacks, so this one's may not be real."]}, "run_times": {"this_property": ["r²SCAN single point with independent-particle optics (6 atoms, 486 k-points, 104 bands, k·p interpolation between the k-points, spin-polarised): 1.8 min on 4 vCPUs (AMD EPYC)."]}}